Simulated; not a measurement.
{"formula": "Y4CuAl", "space_group": "C2/c", "property": "orbital make-up of the electronic states", "method": {"name": "r²SCAN, with Löwdin's projections of the states", "program": "our DFT code", "known_error": "In our tests on 61 crystals, our DFT code and VASP agreed within 0.05 eV on a centre and 1 point on a share nine times in ten, but another choice of orbitals often changes a share by 10 to 60% of itself, and typically moves a centre by 0.1 eV, or by 0.3 for an early metal's d and 0.7 for a metal's p."}, "notes": ["Our DFT code projects the states on free atoms' orbitals, made orthogonal by Löwdin's method, and our own script averages over energy, so counts and shares are approximate.", "A shell's centre is the mean energy of the middle 80% of its filled states, over all its element's atoms, and its marks are the means around their 10% and 90% points. Its count includes its share of the bonds, so a formally empty shell has one too.", "Energies are from the Fermi level, and states are counted down to −12 eV, or −17 for Y 4d and Al 3p. A shell may have gaps between its marks, so its centre is a mean and needn't be a level. Weight in a distant band can pull a mark far out, and the centre too.", "Densities of states are of both spins, and are converged to about 5%, except beside narrow peaks and in dips. Those at the Fermi level are averaged over about 0.1 eV, so beside a steep edge they take in its tail.", "The rest of the states lies in shells that aren't named, such as most elements' outer s, or in no orbital, as between the atoms. Most metals' empty p shells aren't projected on, so their neighbours' counts and shares take in part of that weight.", "The d shell of Y is wide enough to take in part of the neighbours' states, so its weight in the filled states and at the Fermi level can be too high.", "The remaining notes are on the crystal's structure and ground state.", "r²SCAN can give a metal moments that are too large, or that the real one lacks, and can choose the wrong order."], "caution": "The crystal's structure or ground state is in some doubt; see the notes after the results.", "structure": {"cell": {"a": 8.932, "b": 13.658, "c": 6.208, "beta": 120.25}, "sites": [["Y", "8f", 0.1221, 0.1843, 0.0877], ["Y", "8f", 0.2126, 0.432, 0.3086], ["Cu", "4e", 0, 0.0019, 0.25], ["Al", "4e", 0, 0.6265, 0.25]], "relaxed_in": "r²SCAN", "starting_structure": "a calculated one from the Alexandria database"}, "values": {"filled_shells": {"Y 4d": {"electrons_per_atom": 2.0, "centre_eV": -1.25, "lower_mark_eV": -3.8, "upper_mark_eV": -0.2}, "Cu 3d": {"electrons_per_atom": 9.7, "centre_eV": -3.36, "lower_mark_eV": -3.6, "upper_mark_eV": -2.9}, "Al 3p": {"electrons_per_atom": 2.6, "centre_eV": -1.46, "lower_mark_eV": -2.9, "upper_mark_eV": -0.4}}, "states_at_the_fermi_level_per_eV_per_atom": 0.86, "mean_states_per_eV_per_atom_in_ranges_from_the_fermi_level": {"−1.5 to 0 eV": 0.89, "−0.3 to 0 eV": 1.09, "0 to 0.3 eV": 0.89, "0 to 1.5 eV": 1.02}, "shares_at_the_fermi_level_percent": {"Y 4d": 74, "Al 3p": 9, "Cu 3d": 2, "the rest": 15}, "states_at_the_fermi_level_per_eV_per_atom_of_its_element": {"Y 4d": 0.96, "Cu 3d": 0.083, "Al 3p": 0.45}}, "ground_state": {"method": "r²SCAN", "program": "our DFT code", "energy_above_hull_meV_per_atom": 101, "magnetic_order": "ferromagnetic", "kind_of_order_is_decided_in_this_method": false}, "notes_on_the_results": {"notes": ["Within 1.5 eV of the Fermi level the density of states, per eV and atom and averaged over about 0.1 eV, is highest (1.28) at +0.55 eV. Within 1.5 eV of the Fermi level it is lowest (0.53) at −1.35 eV.", "The remaining notes are on the crystal's structure and ground state.", "Started from a learned potential's guess instead, DFT relaxes the crystal into another form, with space group C2/c and 26.94 Å³ per atom, which is 6 meV per atom lower, and which the energy above the hull doesn't count.", "The magnetic order is undecided, since a rougher run with opposed spins, which are slight within the atomic spheres, ended near or below parallel spins and wasn't followed up."]}, "run_times": {"this_property": ["Our DFT code, r²SCAN single point with density of states (12 atoms, 7×7×7 k-mesh, 12×12×12 k-mesh for the density of states, spin-polarised): 6.5 min on 16 vCPUs (Intel Xeon)."]}}